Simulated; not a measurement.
{"formula": "CsRbB2Br8", "space_group": "P-3", "property": "electric field gradients and quadrupole couplings", "method": {"name": "r²SCAN+rVV10", "program": "dft", "known_error": "In our tests on 74 crystals, 83 quadrupole couplings of various elements lay typically 10% from the measured ones, and within 25% four times in five, though small ones can be far off."}, "notes": ["The gradients are for atoms at rest. Vzz is the tensor's principal value of largest size. A coupling is the size of eQVzz/h, for the isotope's tabulated quadrupole moment Q (Stone, IAEA, INDC(NDS)-0833, 2021). A site's number counts its element's sites in the structure's order.", "The remaining notes are on the crystal's structure and ground state.", "The gap of a halide in r²SCAN+rVV10 is typically 25 to 35% too narrow, by our tests."], "values": {"sites": {"Cs": {"Vzz_1e21_V_per_m2": 3.67, "asymmetry": 0.0, "isotope": "133Cs", "quadrupole_coupling_size_MHz": 0.304, "highest_NQR_line_MHz": 0.065}, "Rb": {"Vzz_1e21_V_per_m2": -1.13, "asymmetry": 0.0, "isotope": "87Rb", "quadrupole_coupling_size_MHz": 3.66, "highest_NQR_line_MHz": 1.83}, "B": {"Vzz_1e21_V_per_m2": -0.118, "asymmetry": 0.0, "isotope": "11B", "quadrupole_coupling_size_MHz": 0.116, "highest_NQR_line_MHz": 0.058}, "Br1": {"Vzz_1e21_V_per_m2": 47.7, "asymmetry": 0.0, "Vzz_axis": "along c (towards a neighbouring B)", "isotope": "79Br", "quadrupole_coupling_size_MHz": 356, "highest_NQR_line_MHz": 178}, "Br2": {"Vzz_1e21_V_per_m2": 46.2, "asymmetry": 0.07, "Vzz_axis": "towards a neighbouring B", "isotope": "79Br", "quadrupole_coupling_size_MHz": 345, "highest_NQR_line_MHz": 173}}}, "structure": {"cell": {"a": 6.61, "c": 10.296}, "sites": [["Cs", "1a", 0, 0, 0], ["Rb", "1b", 0, 0, 0.5], ["B", "2d", "1/3", "2/3", 0.2233], ["Br", "2d", "1/3", "2/3", 0.0275], ["Br", "6g", 0.02, 0.408, 0.2877]], "relaxed_in": "r²SCAN+rVV10", "starting_structure": "a calculated one from the Alexandria database"}, "ground_state": {"method": "r²SCAN+rVV10", "program": "dft", "energy_above_hull_meV_per_atom": 14, "magnetic_order": "none"}, "notes_on_the_results": {"notes": ["By Löwdin's projections, Br1's p orbital along the axis of Vzz holds 1.40 electrons, and the two across it 1.88 each on average; Br2's p orbital along the axis of Vzz holds 1.42 electrons, and the two across it 1.91 each on average. These counts move charge from anions to cations, so they compare only between sites with like neighbours, and to about 0.03 electron. In our tests such counts followed large changes of a gradient, but not always those of about 10%."]}, "run_times": {"this_property": ["r²SCAN+rVV10 single point with electric field gradients (12 atoms, 150 k-points): 8 s on 16 vCPUs (Intel Xeon).", "r²SCAN+rVV10 single point (12 atoms, 150 k-points): 4 s on 16 vCPUs (AMD EPYC).", "Together these used 3.2 vCPU-minutes."]}}